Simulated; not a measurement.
{"formula": "GeSb4Se7", "space_group": "P-3m1", "property": "effective masses", "method": {"name": "r²SCAN+rVV10 without spin–orbit coupling or phonons, as the bare bands' conductivity masses, averaged over each edge's carriers at 300 K", "program": "The DFT code and BoltzTraP2 26.3.1", "known_error": "In our tests against HSE06 with spin–orbit coupling, r²SCAN's mean masses were 8% off for the electrons of 12 semiconductors and 13% off for the holes of nine, which were mostly too light."}, "notes": ["A carrier's mass is the harmonic mean over directions.", "The distance to the next band is the least at one k-point, among the states within 0.1 eV of the edge.", "Spin–orbit coupling on its heavy atoms can change the masses markedly.", "The remaining notes are on the crystal's structure and ground state.", "The ground state's two gaps alone don't show whether spin–orbit coupling has inverted the bands."], "caution": "Some of these results are doubtful; see the notes after them.", "structure": {"cell": {"a": 4.017, "c": 22.573}, "sites": [["Ge", "1a", 0, 0, 0], ["Sb", "2d", "1/3", "2/3", 0.1544], ["Sb", "2d", "1/3", "2/3", 0.4166], ["Se", "1b", 0, 0, 0.5], ["Se", "2c", 0, 0, 0.2228], ["Se", "2d", "1/3", "2/3", 0.6521], ["Se", "2d", "1/3", "2/3", 0.9298]], "relaxed_in": "r²SCAN+rVV10", "starting_structure": "a calculated one from the Alexandria database"}, "values": {"electron_mass_mₑ": 0.19, "electron_masses_by_direction_mₑ": {"in the ab plane": 0.15, "along c": 0.34}, "electron_density_of_states_mass_mₑ": 0.17, "effective_density_of_conduction_states_at_300_K_per_cm3": 1.8e+18, "conduction_bottom_at": "A", "distance_to_the_next_conduction_band_eV": 0.11, "hole_mass_mₑ": 0.24, "hole_masses_by_direction_mₑ": {"in the ab plane": 0.22, "along c": 0.29}, "hole_density_of_states_mass_mₑ": 0.21, "effective_density_of_valence_states_at_300_K_per_cm3": 2.5e+18, "valence_top_at": "A", "distance_to_the_next_valence_band_eV": 0.33}, "ground_state": {"method": "r²SCAN+rVV10", "program": "dft", "energy_above_hull_meV_per_atom": 25, "magnetic_order": "none"}, "notes_on_the_results": {"notes": ["Spin–orbit coupling may invert these bands, which would make these masses false.", "The remaining notes are on the crystal's structure and ground state.", "In r²SCAN+rVV10, a gap as narrow as this crystal's is often half the real one, or less."]}, "run_times": {"this_property": ["r²SCAN+rVV10 single point with band energies, 6 runs (12 atoms, 144 k-points): from 7 s (bands at 28 k-points) to 23 s (bands at 320 k-points) on 16 vCPUs (AMD EPYC), summing to 84 s.", "BoltzTraP2, band interpolation and Boltzmann transport (12 atoms, 4 bands, 309 irreducible k-points): 11 s on 4 vCPUs (AMD EPYC).", "Together these used 23 vCPU-minutes."]}}